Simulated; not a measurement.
{"formula": "MgSnO3", "space_group": "Pnma", "property": "refractive index and optical absorption", "method": {"name": "r²SCAN by independent particles, moved to HSE06's gap, without excitons, local fields, phonons or spin–orbit coupling", "program": "dft", "known_error": "In our tests on 54 crystals with direct gaps over 1.2 eV, it missed the refractive index measured below the gap by 3% on average, while Abbe numbers were about a quarter too high, and absorption near the edge was often only half the measured."}, "notes": ["The onsets share the error of HSE06's gap. In our tests on 31 oxides and halides of Zn, Cd, Ga, In, Ge, Sn or Sb, HSE06's gap was nearly always narrower than the measured one, by 0.55 eV on average.", "The remaining notes are on the crystal's structure and ground state.", "The gap in r²SCAN is typically 20 to 30% too narrow, by our tests."], "values": {"refractive_index_at_long_wavelengths": 1.88, "electronic_permittivity": 3.54, "refractive_index_at_589_nm": 1.92, "refractive_index_at_589_nm_by_polarisation": {"along a": 1.92, "along b": 1.92, "along c": 1.91}, "birefringence_at_long_wavelengths": 0.003, "birefringence_at_589_nm": 0.005, "abbe_number": 37, "onset_of_direct_absorption_at_1_per_μm_eV": 4.09, "onset_above_band_gap_eV": 0.1, "onset_of_direct_absorption_at_10_per_μm_eV": 4.96, "direct_absorption_at_589_nm_per_μm": 0, "efficiency_of_an_ideal_solar_cell_0.5_μm_thick_by_direct_absorption_percent": 0.0}, "structure": {"cell": {"a": 5.398, "b": 7.73, "c": 5.259}, "sites": [["Mg", "4c", 0.0432, 0.25, 0.5001], ["Sn", "4a", 0, 0, 0], ["O", "4c", 0.4159, 0.25, 0.366], ["O", "8d", 0.1773, 0.5711, 0.3282]], "relaxed_in": "r²SCAN", "starting_structure": "a calculated one from the Alexandria database"}, "ground_state": {"method": "r²SCAN", "program": "dft", "energy_above_hull_meV_per_atom": 74, "magnetic_order": "none"}, "notes_on_the_results": {"notes": ["Every transition is moved up by 0.95 eV, which makes the least direct gap 4.01 eV, as in HSE06. That is also its band gap, to within 0.02 eV.", "The transition across r²SCAN's least direct gap, at Γ, is allowed: its Kane energy 2|p|²/m is 1.62 eV, as a mean over polarisations (0.00 along a, 4.9 along b and 0.00 along c).", "Some polarisation reaches 1 per μm at 4.02 eV, and at 4.47 eV all of them do, a spread of 0.45 eV. By axis, it is first reached at 4.35 eV along a, 4.02 eV along b and 4.47 eV along c.", "Up to 11 eV, the mean ε₂, smoothed by 0.1 eV, has a peak of 4.8 at 10.0 eV.", "The remaining notes are on the crystal's structure and ground state.", "Another structure of this formula, one from the Materials Project in space group R-3, lies 65 meV per atom below the crystal."]}, "run_times": {"this_property": ["HSE06 single point with band energies (20 atoms, 24 k-points, bands at 5 k-points): 16 s on 16 vCPUs (AMD EPYC).", "r²SCAN single point with independent-particle optics (20 atoms, 72 k-points, 136 bands, k·p interpolation between the k-points): 70 s on 4 vCPUs (AMD EPYC).", "r²SCAN single point with independent-particle optics (20 atoms, 72 k-points, 1 k-point for the optics, 30 empty bands): 24 s on 4 vCPUs (AMD EPYC).", "Together these used 11 vCPU-minutes."]}}